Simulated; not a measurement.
{"formula": "Ti", "space_group": "P6_3/mmc", "property": "formation and cohesive energy", "units": {"cohesive energy": "eV per atom"}, "notes": ["The measured volume is a single paper's, mostly at room temperature, and other papers' can differ from it by 1 or 2%.", "These energies are for 0 K, without zero-point motion, and without spin–orbit coupling unless their method names it.", "The starting structure is a measured one from the Crystallography Open Database, with 2 atoms in the primitive cell.", "A method without structure_from relaxed the crystal itself. Its time sums all of its runs on this crystal, with any search of magnetic orders. A method with structure_from starts from that ground state, whose runs its time leaves out, and so does one with relaxed_again_from, which then relaxes the crystal by its own method. Runs on elements and free atoms, which many crystals share, are mostly left out too. Machines differ, so like runs' times can differ severalfold. K-points are counted before symmetry."], "calculated": {"meta-GGAs": [{"method": "r²SCAN", "program": "our DFT code", "values": {"cohesive energy": 4.67}, "volume_above_measured_percent": -2.0, "vCPU_hours": 0.064, "longest_run": "Our DFT code, r²SCAN relaxation (2 atoms, 7,406 k-points, 4 steps): 38 s on 4 vCPUs (Intel Xeon)"}, {"method": "r²SCAN", "program": "VASP 6.6.1", "values": {"cohesive energy": 4.65}, "volume_above_measured_percent": -2.0}, {"method": "r²SCAN+rVV10", "program": "our DFT code", "values": {"cohesive energy": 4.9}, "volume_above_measured_percent": -2.8, "vCPU_hours": 0.071, "longest_run": "Our DFT code, r²SCAN+rVV10 relaxation (2 atoms, 3,179 k-points, 6 steps): 12 s on 4 vCPUs (AMD EPYC)"}]}}